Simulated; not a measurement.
{"formula": "CaInGa", "space_group": "P-6m2", "property": "plasma frequency and Fermi velocity", "method": {"name": "r²SCAN", "program": "The DFT code and BoltzTraP2 26.3.1", "known_error": "In our tests on 28 metals, its plasma frequencies missed the measured ones by 13% in the median and were mostly too high, most of all in the magnets Fe and FeSn, at 1.7 and 2.6 times the measured."}, "notes": ["BoltzTraP2 interpolated the bands from 120 irreducible k-points. The sums over the Fermi surface are at 300 K, without spin–orbit coupling. The plasma frequency is Drude's, unscreened. All electrons are taken to have one mean free path λ, which isn't calculated. Correlations that make electrons heavier are left out."], "structure": {"cell": {"a": 4.684, "c": 7.57}, "sites": [["Ca", "1a", 0, 0, 0], ["Ca", "1b", 0, 0, 0.5], ["In", "2h", "1/3", "2/3", 0.2136], ["Ga", "2i", "2/3", "1/3", 0.3116]], "relaxed_in": "r²SCAN", "starting_structure": "a calculated one from the Open Quantum Materials Database"}, "values": {"plasma_frequency_eV": 1.76, "rms_fermi_velocity_1e5_m_per_s": 5.23, "resistivity_times_mean_free_path_1e-16_ohm_m2": 87.7, "lowest_plasma_frequency_eV": 1.19, "highest_plasma_frequency_eV": 1.98, "resistivity_times_mean_free_path_along_best_axis_1e-16_ohm_m2": 70.1, "resistivity_times_mean_free_path_along_worst_axis_1e-16_ohm_m2": 176}, "ground_state": {"method": "r²SCAN", "program": "dft", "energy_above_hull_meV_per_atom": 20, "magnetic_order": "none"}, "notes_on_the_results": {"notes": ["The plasma frequency is 1.98 eV in the ab plane and 1.19 along c, with a root mean square of 1.76. On their own k-mesh, these sums have 0.10 states per eV and atom at the Fermi level.", "The resistivity times λ is 70.1 × 10⁻¹⁶ Ω m² in the ab plane and 176 along c, with a harmonic mean of 87.7."]}, "run_times": {"this_property": ["r²SCAN single point with band energies, 2 runs (6 atoms, 486 k-points): 16 s (bands at 56 k-points) and 17 s (bands at 120 k-points) on 4 vCPUs (AMD EPYC).", "r²SCAN single point with band energies (6 atoms, 486 k-points, bands at 320 k-points): 10 s on 16 vCPUs (AMD EPYC).", "BoltzTraP2, band interpolation and Boltzmann transport, 2 runs (6 atoms, 4 bands): 5 s (120 irreducible k-points) and 6 s (56 irreducible k-points) on 4 vCPUs (Intel Xeon).", "Together these used 5.6 vCPU-minutes."]}}